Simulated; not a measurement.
{"formula": "TbYAg2Se4", "space_group": "Cmm2", "property": "band gap", "method": {"name": "HSE06, without phonons or spin–orbit coupling", "program": "our DFT code", "known_error": "In our tests on 80 compounds of Cu or Ag, HSE06 missed the measured gap by 0.35 eV on average, and was usually too narrow."}, "notes": ["Real 4f levels can lie within the gap, and absorb light below it.", "The remaining notes are on the crystal's structure and ground state.", "Tb is calculated as trivalent, with its 4f electrons held in the core, so their moment and levels are left out. Its PAW file is pslibrary's, regenerated with an added f projector that was set by agreement with VASP."], "structure": {"cell": {"a": 9.593, "b": 9.588, "c": 4.288}, "sites": [["Ag", "4c", 0.25, 0.25, 0], ["Tb", "2a", 0, 0, 0.2134], ["Y", "2b", 0, 0.5, 0.7821], ["Se", "4d", 0.2021, 0, 0.7225], ["Se", "4e", 0, 0.2987, 0.2745]], "relaxed_in": "r²SCAN", "starting_structure": "a calculated one from the Open Quantum Materials Database"}, "values": {"band_gap_eV": 1.82, "gap_type": "direct", "valence_top_at": "Γ", "conduction_bottom_at": "Γ", "least_direct_gap_eV": 1.82}, "ground_state": {"method": "r²SCAN", "program": "our DFT code", "energy_above_hull_meV_per_atom": 0, "band_gap_eV": 1.36, "magnetic_order_without_4f_moments": "none"}, "run_times": {"this_property": ["Our DFT code, HSE06 single point with band energies (8 atoms, 105 k-points, bands at 3 k-points): 88 s on 16 vCPUs (AMD EPYC)."]}}